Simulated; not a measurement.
{"material": "amorphous SiO₂/largely crystalline HfO₂ with an oxide layer of 75% Li and 25% Th", "family": "dipole layers between amorphous silica and largely crystalline hafnia", "design": {"dopant": "Th", "codopant": "Li", "share": 75}, "added_cations_1e14_per_cm2": {"Li": 5.44, "Th": 1.81}, "method": "Learned potentials made this structure. NEP89 quenched the two films, and PET-MAD relaxed them, and then, with every mass set to 25 u, melted the middle of the stack at 5000 K, held it at 3200 K for 4.5 ps, cooled it to 1400 K in 9 ps and then to 100 K, and relaxed it. r²SCAN at 500 eV (PAW, Γ point, dipole correction) then relaxed it for up to 12 steps, towards 0.12 eV/Å. Atoms tagged 0 stayed where the potentials put them, and those tagged 2 moved as one body. The undoped stacks' and crystalline oxides' values were calculated beforehand in the DFT code, with the same PAW files. A threshold shift is the vacuum step of a blank, which is the same stack with a layer of HfO₂, less this stack's.", "check_against_measurements": "This method missed its check: for six elements, differences between mean shifts were 0.32 V off, where 0.25 was allowed and predicting no change gives 0.44. That supports a large change's direction, and not its size. The other quantities are unchecked. No measured shift was compared for Li. No measured shift was compared for Th.", "limits": "There is no silicon channel, gate metal or fixed charge, and the layer was put at the interface by hand. The potentials have no explicit long-range electrostatics. PET-MAD's energies favour large dipoles more than r²SCAN's do, so it probably exaggerates differences between layers. The slab's free faces can set its gap. The melt's height is fixed by an assumed volume for each oxide, which the added thickness mostly repeats.", "note": "This is one small glass. Its step scatters from glass to glass by 0.6 to 1.2 V, depending on the layer, so only the mean of many is a prediction. A state's shares are as the DFT code divides it among the atoms, and another division would give other shares.", "zero_of_the_shifts": "The blank only adds HfO₂ to HfO₂, which should shift nothing, yet its vacuum step lies 0.26 ± 0.05 V from that of the stack with no layer, for an unknown cause. So the zero of these shifts is unsure by about that much, and those from the blank were mostly more negative than the measured ones.", "threshold_shift_of_all_cells_V": {"mean": -0.895, "standard_error": 0.072, "cells": 128, "mean_from_the_stack_with_no_layer": -0.631}, "r2SCAN": {"vacuum_step_hafnia_less_silica_eV": -1.078, "slab_gap_eV": 4.295, "highest_filled_state_shares": {"Si": 0.0, "O": 0.95, "Hf": 0.05, "Li": 0.0, "Th": 0.0}, "lowest_empty_state_shares": {"Si": 0.0, "O": 0.38, "Hf": 0.23, "Li": 0.0, "Th": 0.39}, "threshold_shift_V": -0.774, "largest_force_left_eV_per_angstrom": 0.095, "dopants": {"Li": {"effective_coordination_number": 3.16, "oxygen_bond_angstrom": 1.947, "share_of_its_oxygens_on_Si": 0.63, "share_of_its_oxygens_on_Hf": 0.53}, "Th": {"effective_coordination_number": 4.88, "oxygen_bond_angstrom": 2.316, "share_of_its_oxygens_on_Si": 0.18, "share_of_its_oxygens_on_Hf": 0.82}}, "Si_O_Si_bridges": 42, "oxygens_on_one_Si": 13, "O_O_bonds": 0}, "structure_from_the_learned_potentials": {"cell_angstrom": [10.5, 10.5, 28.0], "elements": "Si Si Si O O O O O Si O O O O O O O O O Si O Si O O O Si O O O O O Si O Si O O Si Si O Si Si Si O O O Si O O O Si O O Si O Si Si O O O O O O O O Si O O O Si Si O Si Si Hf O O Hf Hf O Hf O O O O O O Hf O Hf O Hf Hf O O Hf Hf O O O O Hf O O Hf O O O O Hf Hf Hf O Hf O O O O O Hf O O O O O Hf O Hf Hf O Hf O O O Hf O Hf O O O O O Hf O O O O O Li Li O Li O Li O Li Th O Th Li O", "tags": "101000110010010110110100101010110101100011110110011011010001100101011000122122212221121222221212122211121121112211112121112121221111222221211121111111111111111", "positions_angstrom": [[4.96, 7.884, 11.396], [5.356, 6.507, 5.873], [5.638, 1.534, 9.29], [4.18, 5.397, 5.712], [1.628, 4.806, 5.64], [1.114, 8.47, 7.807], [4.579, 1.812, 10.409], [6.966, 4.345, 10.819], [8.049, 5.33, 6.085], [6.78, 2.412, 8.537], [1.349, 7.153, 16.775], [6.089, 2.103, 6.021], [2.906, 4.525, 7.936], [4.722, 4.0, 12.163], [0.042, 10.028, 6.008], [8.013, 0.102, 12.54], [3.404, 7.424, 11.352], [6.75, 5.894, 5.279], [3.243, 5.509, 9.19], [5.006, 9.209, 12.328], [1.043, 8.726, 6.215], [5.386, 8.165, 9.827], [2.514, 9.02, 5.655], [9.442, 9.755, 8.341], [10.469, 1.84, 9.523], [4.476, 9.098, 7.559], [2.162, 9.574, 12.469], [7.927, 3.803, 6.593], [10.089, 9.14, 12.619], [8.487, 1.21, 6.79], [8.562, 3.888, 10.662], [1.336, 2.19, 10.222], [0.017, 8.71, 8.965], [9.562, 4.405, 11.902], [3.513, 2.834, 5.999], [0.812, 1.22, 15.152], [8.124, 0.941, 11.115], [0.571, 7.324, 5.554], [4.574, 1.642, 6.372], [4.758, 7.742, 8.393], [5.566, 4.983, 11.19], [8.128, 2.463, 11.698], [6.775, 0.593, 10.228], [7.304, 5.173, 14.044], [0.358, 5.767, 5.993], [9.33, 3.0, 9.477], [0.833, 9.276, 10.229], [5.62, 6.753, 7.455], [9.351, 6.058, 8.519], [2.205, 5.326, 10.498], [8.877, 5.287, 9.788], [4.083, 9.208, 5.978], [4.696, 5.143, 9.803], [2.292, 6.374, 11.811], [9.804, 0.37, 7.212], [9.722, 7.402, 9.369], [4.896, 7.964, 5.254], [0.142, 5.61, 7.614], [4.504, 1.344, 7.977], [9.563, 0.721, 10.409], [1.286, 3.615, 18.388], [0.369, 1.413, 7.917], [4.37, 0.25, 5.554], [4.067, 3.038, 13.31], [9.456, 5.36, 5.258], [0.892, 7.212, 11.779], [3.315, 7.041, 8.559], [0.924, 8.863, 11.78], [9.207, 10.107, 13.527], [8.207, 6.273, 7.405], [3.06, 4.377, 6.313], [7.349, 2.369, 7.001], [6.33, 7.436, 17.479], [9.911, 5.183, 22.69], [6.414, 7.99, 22.746], [9.066, 9.893, 16.765], [1.164, 9.141, 22.315], [9.913, 10.433, 22.691], [8.162, 3.89, 22.319], [4.821, 8.578, 18.054], [1.163, 7.671, 20.924], [1.161, 5.146, 20.732], [2.912, 5.183, 22.686], [2.22, 0.732, 14.694], [7.568, 8.972, 17.616], [2.913, 1.307, 21.216], [2.417, 3.177, 13.281], [8.165, 9.14, 22.319], [6.41, 2.74, 22.746], [6.412, 1.304, 21.221], [1.162, 3.891, 22.314], [8.16, 2.419, 20.933], [2.656, 9.534, 17.802], [2.914, 6.557, 21.216], [8.267, 5.223, 18.537], [4.671, 10.396, 20.733], [6.616, 6.4, 19.103], [2.914, 7.993, 22.741], [4.668, 5.147, 20.734], [4.663, 3.891, 22.316], [5.742, 6.503, 11.823], [2.967, 1.319, 19.047], [0.988, 5.731, 18.112], [8.163, 7.67, 20.93], [0.549, 2.795, 15.525], [7.567, 5.961, 16.718], [8.162, 5.144, 20.736], [10.099, 2.725, 17.568], [6.013, 4.806, 15.503], [1.12, 10.445, 18.641], [4.665, 7.671, 20.928], [9.91, 1.305, 21.219], [4.488, 1.457, 13.253], [8.24, 3.266, 18.35], [8.803, 9.312, 14.87], [6.193, 1.203, 19.099], [8.162, 10.394, 20.736], [3.575, 10.12, 13.696], [6.412, 5.181, 22.693], [5.117, 0.95, 16.82], [4.455, 3.823, 14.695], [2.878, 6.082, 18.923], [1.161, 10.396, 20.732], [6.677, 2.122, 17.314], [9.916, 7.992, 22.742], [3.231, 7.834, 16.772], [4.666, 9.141, 22.317], [1.16, 2.42, 20.925], [1.806, 4.535, 14.708], [10.137, 9.205, 18.336], [4.93, 6.546, 16.297], [9.876, 4.777, 17.168], [6.414, 6.554, 21.22], [4.663, 2.421, 20.927], [9.912, 6.556, 21.218], [6.413, 10.431, 22.695], [2.914, 10.433, 22.685], [9.823, 6.409, 19.104], [2.911, 2.743, 22.74], [5.523, 3.874, 17.488], [4.534, 0.062, 18.475], [10.409, 5.069, 14.46], [9.913, 2.742, 22.743], [10.062, 0.934, 14.078], [10.23, 1.41, 19.072], [7.197, 3.136, 15.561], [5.359, 0.657, 11.702], [2.964, 1.753, 9.484], [3.595, 8.787, 15.13], [9.786, 6.214, 11.262], [0.463, 0.579, 16.644], [9.36, 6.019, 15.746], [2.472, 5.812, 13.287], [1.633, 3.433, 11.482], [8.8, 3.625, 13.855], [2.544, 4.778, 16.557], [3.573, 3.94, 18.523], [8.493, 9.002, 19.409], [8.479, 1.242, 16.826]]}, "structure_after_r2SCAN": {"cell_angstrom": [10.5, 10.5, 28.0], "elements": "Si Si Si O O O O O Si O O O O O O O O O Si O Si O O O Si O O O O O Si O Si O O Si Si O Si Si Si O O O Si O O O Si O O Si O Si Si O O O O O O O O Si O O O Si Si O Si Si Hf O O Hf Hf O Hf O O O O O O Hf O Hf O Hf Hf O O Hf Hf O O O O Hf O O Hf O O O O Hf Hf Hf O Hf O O O O O Hf O O O O O Hf O Hf Hf O Hf O O O Hf O Hf O O O O O Hf O O O O O Li Li O Li O Li O Li Th O Th Li O", "tags": "101000110010010110110100101010110101100011110110011011010001100101011000122122212221121222221212122211121121112211112121112121221111222221211121111111111111111", "positions_angstrom": [[4.962, 7.838, 11.385], [5.356, 6.507, 5.873], [5.639, 1.511, 9.27], [4.18, 5.397, 5.712], [1.628, 4.806, 5.64], [1.114, 8.47, 7.807], [4.592, 1.767, 10.407], [6.972, 4.331, 10.767], [8.049, 5.33, 6.085], [6.78, 2.412, 8.537], [1.274, 6.958, 16.595], [6.089, 2.103, 6.021], [2.906, 4.525, 7.936], [4.732, 3.93, 12.105], [0.042, 10.028, 6.008], [7.963, 0.034, 12.46], [3.403, 7.394, 11.331], [6.75, 5.894, 5.279], [3.261, 5.505, 9.174], [5.002, 9.158, 12.319], [1.043, 8.726, 6.215], [5.395, 8.143, 9.826], [2.514, 9.02, 5.655], [9.442, 9.755, 8.341], [10.471, 1.821, 9.513], [4.476, 9.098, 7.559], [2.085, 9.482, 12.53], [7.927, 3.803, 6.593], [9.979, 8.984, 12.45], [8.487, 1.21, 6.79], [8.555, 3.847, 10.616], [1.338, 2.16, 10.21], [0.017, 8.71, 8.965], [9.578, 4.305, 11.854], [3.513, 2.834, 5.999], [0.779, 1.086, 15.021], [8.1, 0.89, 11.049], [0.571, 7.324, 5.554], [4.574, 1.642, 6.372], [4.758, 7.742, 8.393], [5.57, 4.943, 11.162], [8.07, 2.411, 11.624], [6.771, 0.527, 10.144], [7.231, 5.031, 13.904], [0.358, 5.767, 5.993], [9.322, 2.967, 9.429], [0.88, 9.251, 10.209], [5.62, 6.753, 7.455], [9.351, 6.058, 8.519], [2.226, 5.282, 10.47], [8.899, 5.261, 9.778], [4.083, 9.208, 5.978], [4.715, 5.135, 9.773], [2.309, 6.322, 11.778], [9.804, 0.37, 7.212], [9.711, 7.407, 9.361], [4.896, 7.964, 5.254], [0.142, 5.61, 7.614], [4.504, 1.344, 7.977], [9.568, 0.7, 10.398], [1.201, 3.423, 18.227], [0.369, 1.413, 7.917], [4.37, 0.25, 5.554], [4.017, 2.939, 13.193], [9.456, 5.36, 5.258], [0.899, 7.131, 11.732], [3.315, 7.041, 8.559], [0.903, 8.778, 11.745], [9.154, 9.956, 13.401], [8.207, 6.273, 7.405], [3.06, 4.377, 6.313], [7.349, 2.369, 7.001], [6.277, 7.276, 17.304], [9.838, 4.984, 22.506], [6.342, 7.791, 22.561], [8.998, 9.728, 16.61], [1.092, 8.942, 22.13], [9.84, 10.234, 22.507], [8.089, 3.692, 22.135], [4.766, 8.391, 17.913], [1.09, 7.472, 20.74], [1.088, 4.948, 20.548], [2.839, 4.984, 22.501], [2.246, 0.694, 14.667], [7.494, 8.829, 17.45], [2.84, 1.108, 21.031], [2.373, 3.084, 13.112], [8.092, 8.941, 22.134], [6.337, 2.542, 22.562], [6.339, 1.105, 21.036], [1.09, 3.692, 22.129], [8.088, 2.221, 20.748], [2.587, 9.321, 17.68], [2.841, 6.358, 21.031], [8.192, 5.044, 18.361], [4.598, 10.198, 20.549], [6.548, 6.233, 18.921], [2.841, 7.794, 22.557], [4.595, 4.948, 20.55], [4.59, 3.692, 22.132], [5.73, 6.457, 11.818], [2.906, 1.147, 18.856], [0.916, 5.54, 17.937], [8.091, 7.471, 20.745], [0.457, 2.655, 15.35], [7.514, 5.806, 16.543], [8.089, 4.945, 20.551], [10.014, 2.545, 17.408], [5.945, 4.665, 15.36], [1.052, 10.272, 18.468], [4.593, 7.472, 20.743], [9.838, 1.106, 21.034], [4.474, 1.373, 13.184], [8.153, 3.086, 18.175], [8.731, 9.145, 14.723], [6.108, 1.03, 18.913], [8.089, 10.196, 20.552], [3.563, 10.036, 13.676], [6.339, 4.982, 22.508], [5.062, 0.733, 16.623], [4.34, 3.715, 14.601], [2.794, 5.926, 18.758], [1.088, 10.197, 20.547], [6.601, 1.937, 17.129], [9.843, 7.794, 22.557], [3.169, 7.626, 16.653], [4.594, 8.942, 22.132], [1.088, 2.221, 20.74], [1.784, 4.409, 14.586], [10.077, 9.032, 18.162], [4.868, 6.374, 16.145], [9.795, 4.59, 16.994], [6.341, 6.356, 21.035], [4.591, 2.223, 20.742], [9.839, 6.357, 21.033], [6.34, 10.232, 22.51], [2.841, 10.235, 22.5], [9.746, 6.226, 18.924], [2.838, 2.544, 22.555], [5.458, 3.686, 17.328], [4.464, -0.13, 18.287], [10.409, 4.975, 14.344], [9.84, 2.544, 22.559], [10.084, 0.73, 13.926], [10.138, 1.222, 18.902], [7.114, 2.975, 15.389], [5.353, 0.557, 11.669], [2.968, 1.707, 9.493], [3.56, 8.653, 15.059], [9.737, 6.167, 11.316], [0.399, 0.441, 16.499], [9.359, 5.937, 15.6], [2.496, 5.739, 13.241], [1.578, 3.473, 11.384], [8.763, 3.509, 13.782], [2.479, 4.607, 16.448], [3.495, 3.734, 18.38], [8.434, 8.803, 19.228], [8.408, 1.072, 16.631]]}, "run_times": ["melt and quench of 2 cells with the learned potential PET-MAD, 64 runs (159 atoms): 2,558 to 6,768 s each on 4 vCPUs (AMD EPYC, Intel Xeon).", "r²SCAN relaxation, 128 runs (159 atoms): 116 to 1,027 s each on 16 vCPUs (AMD EPYC, Intel Xeon).", "HSE06 single point, 4 runs (159 atoms): 545 to 753 s each on 16 vCPUs (Intel Xeon)."]}